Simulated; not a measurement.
{"material": "amorphous SiO₂/largely crystalline HfO₂ with an oxide layer of 50% Nb and 50% Ti", "family": "dipole layers between amorphous silica and largely crystalline hafnia", "design": {"dopant": "Nb", "codopant": "Ti", "share": 50}, "added_cations_1e14_per_cm2": {"Nb": 3.63, "Ti": 3.63}, "method": "Learned potentials made this structure. NEP89 quenched the two films, and PET-MAD relaxed them, and then, with every mass set to 25 u, melted the middle of the stack at 5000 K, held it at 3200 K for 4.5 ps, cooled it to 1400 K in 9 ps and then to 100 K, and relaxed it. r²SCAN at 500 eV (PAW, Γ point, dipole correction) then relaxed it for up to 12 steps, towards 0.12 eV/Å. Atoms tagged 0 stayed where the potentials put them, and those tagged 2 moved as one body. The undoped stacks' and crystalline oxides' values were calculated beforehand in the DFT code, with the same PAW files. A threshold shift is the vacuum step of a blank, which is the same stack with a layer of HfO₂, less this stack's.", "check_against_measurements": "This method missed its check: for six elements, differences between mean shifts were 0.32 V off, where 0.25 was allowed and predicting no change gives 0.44. That supports a large change's direction, and not its size. The other quantities are unchecked. No measured shift was compared for Nb. Measured with Ti alone, in other stacks: about +0.25 V for 1 nm of its oxide (Maeng et al., Applied Physics Letters 96, 082905, 2010).", "limits": "There is no silicon channel, gate metal or fixed charge, and the layer was put at the interface by hand. The potentials have no explicit long-range electrostatics. PET-MAD's energies favour large dipoles more than r²SCAN's do, so it probably exaggerates differences between layers. The slab's free faces can set its gap. The melt's height is fixed by an assumed volume for each oxide, which the added thickness mostly repeats.", "note": "This is one small glass. Its step scatters from glass to glass by 0.6 to 1.2 V, depending on the layer, so only the mean of many is a prediction. A state's shares are as the DFT code divides it among the atoms, and another division would give other shares.", "zero_of_the_shifts": "The blank only adds HfO₂ to HfO₂, which should shift nothing, yet its vacuum step lies 0.26 ± 0.05 V from that of the stack with no layer, for an unknown cause. So the zero of these shifts is unsure by about that much, and those from the blank were mostly more negative than the measured ones. This layer's mean shift is negative from the blank and positive from the stack with no layer, so the calculation doesn't show which way it moves a threshold.", "threshold_shift_of_all_cells_V": {"mean": -0.101, "standard_error": 0.06, "cells": 127, "mean_from_the_stack_with_no_layer": 0.162}, "r2SCAN": {"vacuum_step_hafnia_less_silica_eV": -0.902, "slab_gap_eV": 2.879, "highest_filled_state_shares": {"Si": 0.01, "O": 0.95, "Hf": 0.02, "Ti": 0.02, "Nb": 0.01}, "lowest_empty_state_shares": {"Si": 0.02, "O": 0.21, "Hf": 0.0, "Ti": 0.76, "Nb": 0.0}, "threshold_shift_V": -0.606, "largest_force_left_eV_per_angstrom": 0.118, "dopants": {"Nb": {"effective_coordination_number": 4.78, "oxygen_bond_angstrom": 1.939, "share_of_its_oxygens_on_Si": 0.11, "share_of_its_oxygens_on_Hf": 0.78}, "Ti": {"effective_coordination_number": 4.08, "oxygen_bond_angstrom": 1.846, "share_of_its_oxygens_on_Si": 0.53, "share_of_its_oxygens_on_Hf": 0.41}}, "Si_O_Si_bridges": 40, "oxygens_on_one_Si": 16, "O_O_bonds": 0}, "structure_from_the_learned_potentials": {"cell_angstrom": [10.5, 10.5, 29.0], "elements": "Si O O O O O O Si O Si O O Si O Si Si O O O O O O O Si O Si Si Si O Si O O Si O Si O O O Si Si O O O O O O Si Si O O O O O O Si Si O O O O O Si Si O O O O Si O Si O Si O Hf Hf O Hf Hf Hf O O Hf Hf O O Hf Hf O Hf O O O O O O O Hf O Hf Hf O O O Hf O O O O O O Hf O O Hf O O O Hf O O O Hf O O O Hf O Hf O O O O O O O Hf Hf O Hf Hf O O O O O O O O Ti Nb O O Nb O Ti O Nb Nb O O O Ti O O Ti O O O O O", "tags": "00010101010100010110011010101001110000010110100111100011001011001011111012222121222122121121212221111221221122111111122222211221112121211221211111111111111111111111111111", "positions_angstrom": [[4.192, 7.309, 6.134], [10.113, 2.678, 6.81], [5.676, 0.878, 5.012], [5.933, 2.88, 11.719], [7.445, 2.252, 6.518], [4.408, 4.933, 12.114], [2.158, 2.069, 6.289], [8.019, 7.144, 12.503], [2.629, 6.923, 5.906], [3.3, 3.76, 14.567], [1.363, 6.406, 8.235], [3.768, 7.28, 12.309], [7.486, 5.762, 8.468], [6.693, 7.176, 8.355], [5.198, 10.013, 5.831], [8.31, 0.337, 9.666], [8.448, 8.192, 6.268], [7.603, 5.114, 9.915], [8.745, 5.786, 12.087], [10.499, 6.681, 5.867], [5.989, 3.708, 5.144], [3.45, 2.892, 10.585], [0.284, 7.597, 10.162], [3.377, 1.341, 7.084], [0.806, 9.672, 11.796], [1.363, 6.176, 6.607], [0.252, 0.707, 11.652], [5.959, 2.256, 5.894], [5.621, 8.202, 17.525], [1.162, 3.162, 6.97], [6.44, 9.789, 6.852], [8.643, 3.28, 11.572], [0.825, 6.123, 9.739], [9.404, 0.433, 10.823], [8.837, 1.728, 7.115], [5.156, 6.067, 5.775], [8.263, 9.516, 8.671], [6.666, 4.734, 7.514], [5.213, 7.354, 8.972], [6.15, 5.088, 15.126], [4.788, 8.552, 5.228], [6.924, 0.237, 10.514], [4.894, 6.155, 9.999], [4.737, 2.256, 6.994], [9.745, 5.78, 15.399], [1.644, 3.34, 8.526], [6.424, 5.077, 5.92], [6.376, 8.112, 16.048], [7.181, 4.408, 16.151], [8.891, 8.345, 11.776], [9.23, 10.082, 14.98], [8.926, 6.031, 7.785], [8.643, 1.626, 8.722], [3.774, 10.405, 6.5], [4.416, 3.294, 11.847], [8.855, 4.705, 10.879], [4.245, 7.67, 7.732], [7.83, 5.786, 5.42], [5.094, 8.665, 9.961], [1.404, 4.589, 6.284], [1.977, 5.702, 10.837], [0.047, 8.26, 11.613], [8.938, 6.659, 6.274], [8.978, 0.225, 6.502], [8.775, 3.118, 14.426], [2.813, 1.052, 8.582], [10.198, 4.968, 10.004], [2.28, 2.234, 9.629], [1.225, 1.615, 10.703], [4.942, 6.389, 11.612], [6.401, 7.258, 11.958], [8.029, 9.513, 7.06], [0.854, 0.719, 16.271], [9.523, 1.555, 23.561], [4.275, 9.388, 22.46], [0.776, 7.949, 23.985], [6.024, 1.553, 23.562], [5.338, 0.59, 14.556], [9.523, 6.804, 23.56], [4.752, 7.144, 19.702], [2.525, 8.272, 22.168], [7.773, 9.391, 22.464], [2.525, 6.801, 23.557], [4.197, 4.391, 20.342], [0.771, 5.509, 23.927], [0.774, 4.138, 22.459], [9.52, 4.89, 19.596], [7.769, 5.511, 23.934], [2.556, 0.357, 19.705], [2.295, 6.668, 19.0], [7.775, 2.703, 23.987], [2.264, 9.604, 18.114], [6.024, 3.024, 22.172], [8.32, 1.698, 19.259], [7.775, 7.953, 23.988], [4.274, 7.95, 23.986], [7.773, 4.141, 22.462], [0.859, 4.306, 20.342], [8.614, 7.552, 18.335], [4.354, 3.192, 17.389], [7.793, 9.517, 20.37], [2.524, 3.021, 22.167], [4.272, 2.7, 23.986], [9.691, 8.059, 15.222], [7.769, 0.262, 23.936], [9.512, 0.302, 21.976], [4.641, 4.404, 15.358], [10.144, 3.729, 17.993], [0.777, 2.7, 23.985], [2.52, 0.297, 21.975], [4.01, 6.983, 17.82], [7.141, 7.086, 19.55], [6.637, 4.712, 13.64], [1.24, 2.488, 17.478], [2.796, 2.938, 15.876], [2.488, 4.084, 18.234], [5.868, 6.679, 15.44], [0.775, 9.388, 22.459], [9.523, 8.276, 22.172], [6.019, 0.301, 21.976], [0.771, 0.259, 23.929], [4.274, 4.139, 22.459], [2.521, 5.547, 21.974], [7.719, 4.416, 20.317], [3.231, 1.701, 18.348], [6.024, 6.801, 23.561], [6.018, 5.55, 21.974], [5.971, 8.925, 19.646], [5.071, 10.214, 12.605], [0.733, 1.381, 19.202], [4.275, 0.258, 23.931], [6.012, 3.048, 18.583], [6.025, 8.274, 22.172], [4.212, 9.741, 20.267], [9.512, 5.551, 21.975], [5.963, 5.345, 19.761], [9.524, 0.295, 19.883], [9.524, 3.026, 22.172], [2.524, 1.552, 23.559], [0.918, 8.193, 18.786], [4.274, 5.508, 23.93], [4.926, 5.236, 17.881], [2.372, 4.93, 13.925], [9.622, 9.358, 18.541], [0.913, 9.558, 20.357], [5.46, 1.776, 16.333], [8.412, 1.683, 16.538], [6.064, 9.4, 15.176], [5.957, 9.467, 11.336], [9.162, 4.294, 16.18], [0.736, 7.228, 12.71], [0.191, 3.024, 15.784], [2.151, 9.605, 15.973], [0.007, 1.294, 13.16], [2.488, 4.994, 19.847], [10.09, 6.848, 19.604], [7.039, 1.603, 17.848], [9.752, 1.37, 14.984], [7.948, 8.088, 16.489], [0.06, 7.717, 17.032], [3.408, 0.041, 15.076], [2.268, 6.203, 12.552], [6.376, 10.47, 18.347], [8.137, 7.469, 14.04], [7.39, 3.085, 12.981], [6.886, 1.529, 13.762], [1.017, 8.86, 14.758], [3.828, 2.766, 13.349], [3.018, 7.913, 16.359], [8.628, 5.594, 17.869]]}, "structure_after_r2SCAN": {"cell_angstrom": [10.5, 10.5, 29.0], "elements": "Si O O O O O O Si O Si O O Si O Si Si O O O O O O O Si O Si Si Si O Si O O Si O Si O O O Si Si O O O O O O Si Si O O O O O O Si Si O O O O O Si Si O O O O Si O Si O Si O Hf Hf O Hf Hf Hf O O Hf Hf O O Hf Hf O Hf O O O O O O O Hf O Hf Hf O O O Hf O O O O O O Hf O O Hf O O O Hf O O O Hf O O O Hf O Hf O O O O O O O Hf Hf O Hf Hf O O O O O O O O Ti Nb O O Nb O Ti O Nb Nb O O O Ti O O Ti O O O O O", "tags": "00010101010100010110011010101001110000010110100111100011001011001011111012222121222122121121212221111221221122111111122222211221112121211221211111111111111111111111111111", "positions_angstrom": [[4.192, 7.309, 6.134], [10.113, 2.678, 6.81], [5.676, 0.878, 5.012], [6.0, 2.755, 11.604], [7.445, 2.252, 6.518], [4.51, 4.83, 12.037], [2.158, 2.069, 6.289], [7.96, 7.028, 12.424], [2.629, 6.923, 5.906], [3.359, 3.645, 14.382], [1.363, 6.406, 8.235], [3.704, 7.164, 12.311], [7.486, 5.762, 8.468], [6.693, 7.176, 8.355], [5.198, 10.013, 5.831], [8.297, 0.343, 9.646], [8.448, 8.192, 6.268], [7.593, 5.074, 9.892], [8.788, 5.735, 11.984], [10.499, 6.681, 5.867], [5.989, 3.708, 5.144], [3.487, 2.879, 10.496], [0.157, 7.511, 10.125], [3.377, 1.341, 7.084], [0.757, 9.57, 11.692], [1.363, 6.176, 6.607], [0.277, 0.634, 11.565], [5.959, 2.256, 5.894], [5.788, 8.09, 17.268], [1.162, 3.162, 6.97], [6.44, 9.789, 6.852], [8.717, 3.193, 11.449], [0.787, 6.076, 9.71], [9.396, 0.385, 10.79], [8.837, 1.728, 7.115], [5.156, 6.067, 5.775], [8.263, 9.516, 8.671], [6.666, 4.734, 7.514], [5.213, 7.354, 8.972], [6.237, 4.946, 14.969], [4.788, 8.552, 5.228], [6.901, 0.285, 10.457], [4.816, 6.147, 9.951], [4.737, 2.256, 6.994], [9.884, 5.634, 15.089], [1.644, 3.34, 8.526], [6.424, 5.077, 5.92], [6.575, 7.971, 15.79], [7.274, 4.288, 16.006], [8.758, 8.302, 11.701], [9.365, 9.874, 14.719], [8.926, 6.031, 7.785], [8.643, 1.626, 8.722], [3.774, 10.405, 6.5], [4.5, 3.214, 11.73], [8.875, 4.636, 10.797], [4.245, 7.67, 7.732], [7.83, 5.786, 5.42], [5.139, 8.657, 9.954], [1.404, 4.589, 6.284], [1.917, 5.7, 10.85], [-0.08, 8.203, 11.554], [8.938, 6.659, 6.274], [8.978, 0.225, 6.502], [8.802, 3.015, 14.289], [2.813, 1.052, 8.582], [10.206, 4.877, 9.904], [2.288, 2.227, 9.604], [1.249, 1.556, 10.648], [4.892, 6.317, 11.57], [6.354, 7.145, 11.904], [8.029, 9.513, 7.06], [0.919, 0.588, 16.043], [9.64, 1.361, 23.212], [4.393, 9.194, 22.111], [0.894, 7.755, 23.636], [6.141, 1.359, 23.213], [5.467, 0.466, 14.385], [9.64, 6.61, 23.211], [4.847, 6.957, 19.364], [2.642, 8.078, 21.819], [7.89, 9.197, 22.114], [2.642, 6.607, 23.208], [4.295, 4.206, 20.006], [0.888, 5.315, 23.578], [0.892, 3.944, 22.11], [9.636, 4.814, 19.305], [7.886, 5.317, 23.585], [2.684, 0.198, 19.413], [2.448, 6.519, 18.608], [7.892, 2.509, 23.638], [2.416, 9.471, 17.807], [6.142, 2.83, 21.823], [8.404, 1.526, 19.027], [7.893, 7.759, 23.639], [4.391, 7.756, 23.637], [7.89, 3.947, 22.112], [0.986, 4.19, 20.01], [8.728, 7.536, 18.181], [4.431, 3.056, 17.164], [7.984, 9.204, 19.944], [2.642, 2.827, 21.818], [4.389, 2.506, 23.637], [9.864, 7.849, 14.955], [7.887, 0.068, 23.587], [9.63, 0.108, 21.627], [4.716, 4.271, 15.142], [10.204, 3.579, 17.749], [0.894, 2.506, 23.636], [2.637, 0.103, 21.626], [4.186, 6.835, 17.449], [7.233, 6.852, 19.273], [6.742, 4.58, 13.49], [1.321, 2.374, 17.228], [2.867, 2.789, 15.659], [2.571, 3.952, 17.928], [5.922, 6.535, 15.294], [0.892, 9.194, 22.11], [9.64, 8.082, 21.823], [6.137, 0.107, 21.627], [0.888, 0.065, 23.58], [4.391, 3.945, 22.11], [2.638, 5.353, 21.625], [7.856, 4.226, 19.983], [3.346, 1.568, 18.103], [6.142, 6.608, 23.212], [6.136, 5.356, 21.625], [6.053, 8.712, 19.357], [5.062, 10.153, 12.459], [0.857, 1.244, 18.941], [4.392, 0.065, 23.582], [6.094, 2.928, 18.369], [6.142, 8.081, 21.823], [4.308, 9.542, 19.959], [9.629, 5.357, 21.626], [6.093, 5.125, 19.425], [9.691, 0.153, 19.546], [9.641, 2.832, 21.823], [2.642, 1.358, 23.21], [1.085, 8.033, 18.452], [4.391, 5.314, 23.581], [5.032, 5.065, 17.574], [2.399, 4.834, 13.803], [9.833, 9.277, 18.167], [1.047, 9.387, 20.03], [5.575, 1.667, 16.103], [8.475, 1.439, 16.325], [6.192, 9.252, 14.926], [6.067, 9.432, 11.291], [9.278, 4.194, 15.943], [0.533, 7.172, 12.715], [0.26, 2.893, 15.552], [2.294, 9.497, 15.715], [0.069, 1.239, 13.046], [2.617, 4.887, 19.527], [10.242, 6.78, 19.35], [7.105, 1.46, 17.654], [9.807, 1.168, 14.85], [8.12, 7.976, 16.292], [0.226, 7.555, 16.734], [3.523, -0.004, 14.846], [2.154, 6.195, 12.563], [6.393, 10.363, 18.14], [8.097, 7.328, 13.958], [7.489, 2.931, 12.854], [7.065, 1.302, 13.552], [1.159, 8.782, 14.512], [3.875, 2.648, 13.182], [3.185, 7.808, 16.023], [8.821, 5.563, 17.596]]}, "run_times": ["melt and quench of 2 cells with the learned potential PET-MAD, 64 runs (170 atoms): 3,146 to 6,176 s each on 4 vCPUs (AMD EPYC, Intel Xeon).", "r²SCAN relaxation, 128 runs (170 atoms): 121 to 944 s each on 16 vCPUs (AMD EPYC, Intel Xeon).", "HSE06 single point, 4 runs (170 atoms): 525 to 1,645 s each on 16 vCPUs (AMD EPYC, Intel Xeon)."]}